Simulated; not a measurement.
{"formula": "RbFeUS3", "space_group": "Cmcm", "property": "plasma frequency and Fermi velocity", "method": {"name": "r²SCAN", "program": "The DFT code and BoltzTraP2 26.3.1", "known_error": "In our tests on 28 metals, its plasma frequencies missed the measured ones by 13% in the median and were mostly too high, most of all in the magnets Fe and FeSn, at 1.7 and 2.6 times the measured."}, "notes": ["BoltzTraP2 interpolated the bands from 898 irreducible k-points. The sums over the Fermi surface are at 300 K, without spin–orbit coupling. The plasma frequency is Drude's, unscreened. All electrons are taken to have one mean free path λ, which isn't calculated. Correlations that make electrons heavier are left out.", "In reality an actinide's 5f bands are much changed by spin–orbit coupling and by correlation, which are left out, so these figures are only a rough guide wherever those bands reach the Fermi level.", "These are the figures of the magnetic order that is given, and can change much with that order.", "The remaining notes are on the crystal's structure and ground state.", "A partly filled 5f shell has several states in r²SCAN, and a calculation can end in one that is up to 0.1 eV per atom above the lowest, with another gap and another ranking of the magnetic orders.", "The ground state's moments on uranium are the spins alone, without the orbital moments that spin–orbit coupling brings. The real moments on uranium, and their order, may be quite different, or they may vanish.", "r²SCAN puts the filled 5f levels of uranium too high and the empty ones too low, which can close a gap, and then makes its magnetic order unreliable.", "Without a U, r²SCAN can turn an insulating sulfide or selenide with moments into a metal, as r²SCAN did GaV₄S₈ in our tests, though most such metals had no gap in HSE06 either.", "r²SCAN can give a metal moments that are too large, or that the real one lacks, and can choose the wrong order."], "caution": "Some of these results are doubtful; see the notes after them.", "structure": {"cell": {"a": 4, "b": 14.825, "c": 10.27}, "sites": [["Rb", "4c", 0, 0.2574, 0.25], ["Fe", "4c", 0, 0.5272, 0.25], ["U", "4a", 0, 0, 0], ["S", "4c", 0, 0.9378, 0.25], ["S", "8f", 0, 0.3826, 0.5667]], "relaxed_in": "r²SCAN", "starting_structure": "a calculated one from the Alexandria database"}, "values": {"plasma_frequency_eV": 1.53, "rms_fermi_velocity_1e5_m_per_s": 2.59, "resistivity_times_mean_free_path_1e-16_ohm_m2": 56.6, "lowest_plasma_frequency_eV": 0.14, "highest_plasma_frequency_eV": 1.91, "resistivity_times_mean_free_path_along_best_axis_1e-16_ohm_m2": 34.8, "resistivity_times_mean_free_path_along_worst_axis_1e-16_ohm_m2": null, "spin_polarisation_of_current_percent": -100}, "ground_state": {"method": "r²SCAN", "program": "dft", "energy_above_hull_meV_per_atom": 0, "magnetic_order": "ferrimagnetic", "kind_of_order_is_decided_in_this_method": false}, "notes_on_the_results": {"notes": ["The plasma frequency is 1.91 eV along a, 1.82 along c and 0.14 along b, with a root mean square of 1.53.", "The resistivity times λ is 34.8 × 10⁻¹⁶ Ω m² along a, 41.5 along c and 6200 along b, with a harmonic mean of 56.6. A product of over 999 isn't given as a value, since it is only rough, and the k-mesh's noise can make it far too low.", "The mean plasma frequency is 0.00 eV for the majority spin and 1.53 eV for the minority spin, which add in squares. In these sums the two spins have 0.00 and 0.34 states per eV and atom. With one relaxation time, the current's spin polarisation is 100%, in favour of the minority spin.", "A plasma frequency under 0.2 eV may be mostly the k-mesh's noise.", "The remaining notes are on the crystal's structure and ground state.", "The magnetic order is undecided, since the lowest states are too close to rank with confidence."]}, "run_times": {"this_property": ["r²SCAN single point with band energies, 8 runs (12 atoms, 288 k-points, spin-polarised): from 79 s (bands at 66 k-points) to 3.5 min (bands at 449 k-points) on 16 vCPUs (Intel Xeon), summing to 21 min.", "BoltzTraP2, band interpolation and Boltzmann transport, 4 runs (12 atoms, 8 bands): from 3 s (66 irreducible k-points) to 9 s (898 irreducible k-points) on 4 vCPUs (AMD EPYC), summing to 19 s.", "Together these used 5.5 vCPU-hours."]}}